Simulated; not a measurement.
{"step": "CH2C(O)CHC(C)O* → CH2C(O)CHCC* + O*", "face": "Co(0001)", "about": "Part of a network of reactions for the thermal atomic layer deposition of Co on itself. The slab was cut from the crystal at rev-vdW-DF2's lattice (a = 2.478, c = 4.003 Å), and is 6.0 Å thick, with its lowest 50% of atoms held. It's a magnet in rev-vdW-DF2, with up to 1.7 μB on an atom, and the learned potentials that proposed its structures take no spin. In rev-vdW-DF2's tests of this slab with Cl, CO and an adatom, a finer k-mesh than the energies' moved an energy of adsorption by up to 0.02 eV (1.2%), a wider cell (where the site was the same) by 0.01 eV (0.7%), and more held layers by 0.02 eV (0.9%), where the percentages are of those energies' mean size. r²SCAN+rVV10 makes the clean slab a stronger magnet than rev-vdW-DF2 does (1.80 μB an atom against 1.67), and can stand apart on it: counted from CH₄ and H₂, it puts a C atom 0.67 eV higher, against at most 0.13 on the pure metals without spin.", "method": "Plane-wave PAW DFT in our DFT code. rev-vdW-DF2 made the structures and vibrations, from starts that learned potentials proposed, and r²SCAN+rVV10, optB88-vdW and RPBE are single points on those structures. optB88-vdW is close kin to rev-vdW-DF2, so their agreement shows little, and RPBE has no dispersion, so it binds large fragments too weakly. A star marks what is adsorbed. Each fragment is alone in its cell on a clean face, where a film that grows is crowded and rough. Energies are electronic, with no zero-point energy unless they say so. The slab is Co64, with its lowest 32 atoms held, in a cell of 0.85 nm² by 22.5 Å, with a dipole correction. Its k-mesh is 2×2 shifted for structures and 3×3 shifted for energies, which are extrapolated from a Gaussian smearing of 0.2 eV. Each energy had a search for lower electronic states. rev-vdW-DF2's also tested for a magnet, and the other methods have spin only where it found one. Wavenumbers are with the slab held still, so by the reduced mass the stretch of a bond to one of its atoms is too low, by up to about half where that atom is much the lighter. Reactants and products are each at their lowest found, and apart, from runs that aren't among those timed here. Atoms count as bonded within 1.22 times the sum of their covalent radii plus 0.1 Å, and hollows of different stacking aren't told apart.", "search": "The learned potential PET-MAD began 18 scans and 40 guesses with the bonds half made, and refined the lowest, which it also tried at 24 other places. Another learned potential climbed from 32 copies of the lowest tops. DFT tried 4 of the lowest paths, and a lower one may exist. Moves between sites and conformers are taken to be faster than the step. One calculator jumped between all these structures, which is the likely cause of any warning on its trajectory's energy.", "known_errors": ["Against 15 barriers of small molecules on Ru, Rh, Ir and NiAl, derived from measurements (three are those of functionals that match molecular beams, one of them RPBE), the mean absolute error was 0.41 eV (46% of the mean size) in rev-vdW-DF2, 0.50 (55%) in r²SCAN+rVV10, 0.35 (39%) in optB88-vdW and 0.16 (18%) in RPBE. On average rev-vdW-DF2 put the 7 from the gas 0.56 eV (77%) too low, the 5 splittings on the surface 0.29 eV (31%) too low and the 3 recombinations 0.28 eV (22%) too high. In rev-vdW-DF2, 29 differences between them of over 0.2 eV (0.87 on average) were 58% off, and 86% had the right sign. So rev-vdW-DF2 missed our pass mark (0.2 eV and 25%, with differences under 50% off and 85% right in sign). RPBE met it. Trends between faces are barely tested. No measured case had a halogen, a precursor or a large ligand, or was on Mo or a silicide.", "A random 162 steps were searched again on PET-MAD alone, about three times as hard and from another seed. In rev-vdW-DF2 its top was over 0.1 eV lower (about 14% of a typical barrier) in 24, and that much higher in 11. Only 10 of the lower ones were converged saddles that lead to the products, and those were at most 0.5 eV lower.", "As a test of the program alone, VASP made r²SCAN+rVV10 single points on the same structures for 1099 steps of smaller fragments without spin. Its barriers differed from our DFT code's by a mean 0.004 eV (0.6% of their mean size), and by at most 0.03."], "outcome": "The top is a saddle that was converged on DFT's forces, with a negative curvature along its mode. DFT relaxations from its two sides gave the structures before and after it. Those could stop at 0.05 eV/Å, so either may be a shelf and no true minimum.", "top_above_the_reactants_eV": {"rev-vdW-DF2": 0.99, "r²SCAN+rVV10": 0.92, "optB88-vdW": 0.98, "RPBE": 1.08, "range": "0.16 eV, 16% of their mean size (0.07 eV without RPBE)"}, "reaction_energy_eV": {"rev-vdW-DF2": -0.54, "r²SCAN+rVV10": -0.34, "optB88-vdW": -0.6, "RPBE": -0.66, "range": "0.32 eV, 60% of their mean size (0.26 eV without RPBE)", "signs": "agree"}, "rates": {"about": "By transition-state theory, at kT/h over the highest in free energy of the top and the two sides, with no tunnelling, diffusion or count of equivalent paths. Where two fragments meet, a constant is per site, and is to be multiplied by both coverages. The adsorbate's atoms vibrate harmonically on a rigid slab, with imaginary modes and those under 50 cm⁻¹ raised to that, which understates the entropy of what is loosely bound.", "°C": [200, 300, 400], "forward": {"rev-vdW-DF2_zero_point_change_to_the_top_eV": -0.08, "rev-vdW-DF2_prefactor_over_the_top_at_300_°C_per_s": "1.2e+13", "log10_rate_constant_per_s": {"rev-vdW-DF2": [3.2, 5.0, 6.3], "r²SCAN+rVV10": [4.0, 5.7, 6.8], "optB88-vdW": [3.4, 5.2, 6.4], "RPBE": [2.3, 4.3, 5.6], "range": [1.7, 1.4, 1.2], "range_without_RPBE": [0.8, 0.7, 0.5]}}, "backward": {"rev-vdW-DF2_zero_point_change_to_the_top_eV": -0.03, "rev-vdW-DF2_prefactor_over_the_top_at_300_°C_per_s": "3.4e+12", "log10_rate_constant_per_s": {"rev-vdW-DF2": [-3.5, -0.7, 1.3], "r²SCAN+rVV10": [-0.5, 1.8, 3.4], "optB88-vdW": [-3.9, -1.0, 1.0], "RPBE": [-5.7, -2.5, -0.2], "range": [5.2, 4.3, 3.6], "range_without_RPBE": [3.4, 2.8, 2.4]}}}, "in_rev-vdW-DF2": {"apart": {"CH2C(O)CHC(C)O*": "C to 3 Co; C to 1 Co (×3); O to 1 Co; C to 2 Co; O to 2 Co", "CH2C(O)CHCC*": "C to 3 Co (×2); C to 1 Co (×3); O to 1 Co", "O*": "O to 3 Co"}, "along_the_path": {"before": {"eV_against_the_top_on_the_structures_mesh": -0.84, "parting_C2–O3_Å": 1.35, "bonded": "C to 3 Co; C to 1 Co (×2); O to 1 Co; C to 2 Co; O to 2 Co"}, "top": {"eV_against_the_top_on_the_structures_mesh": 0.0, "parting_C2–O3_Å": 1.89, "bonded": "C to 3 Co; C to 1 Co (×2); O to 3 Co; C to 2 Co; O to 2 Co"}, "after": {"eV_against_the_top_on_the_structures_mesh": -1.28, "parting_C2–O3_Å": 3.24, "bonded": "C to 3 Co (×2); O to 3 Co; C to 1 Co (×2); O to 1 Co"}}, "at_the_top": {"bonds_to_the_slab_Å": {"C1–Co(s)": [1.8, 1.95, 2.06], "C2–Co(s)": [1.99], "O3–Co(s)": [1.91, 1.93, 2.01], "C6–Co(s)": [1.98], "C7–Co(s)": [2.18, 2.18], "O10–Co(s)": [2.02, 2.12]}, "own_bonds_Å": {"C1–C2": 1.36, "C2–C4": 1.41, "C4–C6": 1.45, "C6–C7": 1.46, "C6–O10": 1.35}, "bader_charge_e": -2.03, "bader_charges_e": {"C1": -0.43, "C2": -0.05, "O3": -0.86, "C4": -0.06, "C6": 0.51, "C7": -0.27, "O10": -1.05}, "work_function_eV": {"clean": 5.21, "with_it": 4.81}, "d_band_centre_of_the_bonded_atoms_when_clean_eV": -1.39, "moment_of_the_cell_μB": {"clean": 106.89, "with_it": 105.12}, "largest_move_of_a_slab_atom_Å": 0.21, "wavenumbers_cm-1": "430i 151 178 233 247 286 305 341 347 376 439 460 483 530 589 628 670 778 847 934 971 1047 1152 1246 1307 1356 1442 2796 2973 3049", "structure_Å": "C1 0.00 0.00 1.26; C2 0.29 1.15 1.93; O3 -1.05 2.33 1.33; C4 1.50 1.84 2.09; H5 1.51 2.85 2.52; C6 2.78 1.17 1.91; C7 3.98 1.98 1.79; H8 4.93 1.44 2.05; H9 3.94 2.96 2.29; O10 2.85 -0.16 1.72; Co(s) -1.10 -0.65 0.00; Co(s) 1.48 -0.65 0.18; Co(s) 0.26 1.60 0.00; Co(s) -2.29 1.57 0.07; Co(s) -1.01 3.78 0.08; Co(s) 2.72 1.75 0.02; Co(s) 5.20 1.60 0.02; Co(s) 3.94 -0.59 0.07"}}, "doubts": ["Some of these results are doubtful; see the notes after them."], "notes_on_the_results": {"doubts": ["CH2C(O)CHC(C)O* changes the cell's moment by -2.6 μB in rev-vdW-DF2, but by -0.3 in r²SCAN+rVV10, so their magnetic states may differ.", "The top changes the cell's moment by -1.8 μB in rev-vdW-DF2, but by +0.3 in r²SCAN+rVV10, so their magnetic states may differ."]}, "run_times": ["a search for a fragment's poses with the learned potential PET-MAD (74 atoms): 783 s on 16 vCPUs (Intel Xeon).", "a search for a step's saddles with the learned potential PET-MAD (74 atoms): 688 s on 16 vCPUs (Intel Xeon).", "rev-vdW-DF2 search for a saddle and its ends in our DFT code, with the learned potential PET-MAD choosing the steps, 2 runs (74 atoms): 898 to 915 s each on 16 vCPUs (AMD EPYC).", "rev-vdW-DF2 relaxation of a slab in our DFT code (64 atoms): 82 s on 16 vCPUs (Intel Xeon).", "rev-vdW-DF2 single point on a slab in our DFT code, with a search for lower electronic states, 3 runs (64 to 74 atoms): 138 to 857 s each on 16 vCPUs (Intel Xeon).", "r²SCAN+rVV10 single point on a slab in our DFT code, with a search for lower electronic states, 2 runs (64 to 74 atoms): 241 to 302 s each on 16 vCPUs (AMD EPYC).", "optB88-vdW single point on a slab in our DFT code, with a search for lower electronic states, 2 runs (64 to 74 atoms): 277 to 599 s each on 16 vCPUs (Intel Xeon).", "RPBE single point on a slab in our DFT code, with a search for lower electronic states, 2 runs (64 to 74 atoms): 124 to 322 s each on 16 vCPUs (AMD EPYC, Intel Xeon).", "searches for saddles and their ends with a learned potential, and not DFT (74 atoms): 11 s on one shared H100.", "rev-vdW-DF2 force constants of an adsorbate by finite differences in our DFT code, 2 runs (74 atoms): 821 to 879 s each on 16 vCPUs (AMD EPYC)."]}